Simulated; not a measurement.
{"formula": "Sc2FeInC", "space_group": "P4/mmm", "property": "relaxed structure and formation energy", "method": {"name": "r²SCAN", "program": "dft", "known_error": "On magnetic metals in our tests, it missed measured formation enthalpies by 0.08 eV per atom and volumes by 2% on average. Its competing phases and elements may have used any of our builds. Put on one zero, their energies agreed within 0.13 meV per atom in nine of ten, but about one magnetic run in fifty ended in another state."}, "notes": ["A learned potential took the relaxation's first steps, and DFT finished it. No distortion of lower symmetry was looked for, except any that an order of spins or orbitals brings, so the crystal may be unstable against one.", "The hull is built from a list of measured and predicted phases of these elements, in the same method. Most of those were relaxed by a learned potential and then loosely by DFT, which in a few left the potential's cell as it was.", "In our tests the cohesive energies of 22 transition metals missed by 0.4 eV per atom on average, and a compound carries its elements' errors in proportion.", "The states at the Fermi level are averaged over about 0.1 eV.", "Our list of phases has no other structure of this formula, so none was compared.", "r²SCAN puts the magnetic metals Cr, Fe and Co too low in energy beside many of their compounds, so one that has been made can seem unstable, most of all where that element is among its competing phases. In our tests, the formation energies of CoSb, Co₂P, Zr₂Co, HfCo₂, FeGe, FeSi and Cr₃Si lay about 0.1 to 0.2 eV per atom above measured ones, but those of Pt's alloys with Cr or Fe (CrPt₃, FePt, FePt₃ and Fe₃Pt) lay about as far below.", "r²SCAN can give a metal moments that are too large, or that the real one lacks, and can choose the wrong order."], "structure": {"cell": {"a": 4.636, "c": 3.801}, "sites": [["Sc", "2e", 0, 0.5, 0.5], ["Fe", "1a", 0, 0, 0], ["In", "1c", 0.5, 0.5, 0], ["C", "1b", 0, 0, 0.5]], "relaxed_in": "r²SCAN", "before_relaxation": {"source": "a calculated one from the Alexandria database", "space_group": "P4/mmm", "cell": {"a": 4.635, "c": 3.736}, "sites": [["Sc", "2e", 0, 0.5, 0.5], ["Fe", "1a", 0, 0, 0], ["In", "1c", 0.5, 0.5, 0], ["C", "1b", 0, 0, 0.5]]}}, "values": {"formation_energy_eV_per_atom": -0.498, "energy_above_hull_meV_per_atom": 50, "cohesive_energy_eV_per_atom": 5.04, "band_gap_eV": 0.0, "states_at_fermi_level_per_eV_per_atom": 0.38, "unenhanced_sommerfeld_coefficient_mJ_per_K2_per_mol_of_atoms": 0.91, "density_g_per_cm3": 5.54, "volume_Å3_per_atom": 16.34, "magnetic_order": "antiferromagnetic", "kind_of_order_is_decided_in_this_method": true, "net_moment_μB_per_formula_unit": 0.0, "dimensions_of_bonding": 3, "is_polar": false, "nearest_neighbours_Å": {"Fe–C": 1.9, "Sc–C": 2.32, "Sc–In": 3.0}, "neighbours": {"Sc": "2 C at 2.32 Å (180° apart), 4 Fe at 3.00 Å, 4 In at 3.00 Å and 4 Sc at 3.28 Å", "Fe": "2 C at 1.90 Å (180° apart), 8 Sc at 3.00 Å and 4 In at 3.28 Å", "In": "8 Sc at 3.00 Å and 4 Fe at 3.28 Å [cuboctahedron]", "C": "2 Fe at 1.90 Å (180° apart) and 4 Sc at 2.32 Å [CFe₂Sc₄ octahedron]"}, "shortest_distances_of_other_pairs_Å": {"Fe–Fe": 3.8, "In–In": 3.8}, "lowest_mixture_of_other_formulas": [{"formula": "Sc3InC", "space_group": "Pm-3m", "share_of_atoms": 0.478, "formation_energy_eV_per_atom": -0.812, "structure_is_from": "the Materials Project"}, {"formula": "Sc3FeC4", "space_group": "Immm", "share_of_atoms": 0.209, "formation_energy_eV_per_atom": -0.499, "structure_is_from": "the Materials Project"}, {"formula": "Fe", "share_of_atoms": 0.174}, {"formula": "ScIn3", "space_group": "Pm-3m", "share_of_atoms": 0.139, "formation_energy_eV_per_atom": -0.396, "structure_is_from": "the Materials Project"}], "energy_above_that_mixture_meV_per_atom": 50}, "notes_on_the_results": {"notes": ["The formation energy is relative to hcp Sc (ferromagnetic in r²SCAN, unlike the real metal; the moments lower that metal by about 40 meV per Sc atom), ferromagnetic bcc Fe, tetragonal In and graphite."]}, "run_times": {"relaxation_and_ground_state": ["The learned potential PET-OMat, first guess at the structure, which DFT may not use (5 atoms): 10 s on 4 vCPUs (AMD EPYC).", "r²SCAN single point, 14 runs: from 6 s (5 atoms, 384 k-points, light settings) to 23 s (10 atoms, 192 k-points, spin-polarised, light settings) on 4 vCPUs, summing to 2.6 min.", "r²SCAN single point, 3 runs (spin-polarised): from 14 s (20 atoms, 96 k-points, light settings) to 18 s (10 atoms, 576 k-points) on 16 vCPUs, summing to 50 s.", "r²SCAN relaxation (5 atoms, 448 k-points, spin-polarised, 6 steps): 18 s on 4 vCPUs (Intel Xeon).", "r²SCAN relaxation, 4 runs (spin-polarised, 5 steps): from 10 s (10 atoms, 216 k-points) to 32 s (20 atoms, 120 k-points) on 16 vCPUs (AMD EPYC), summing to 85 s.", "r²SCAN single point with band energies (10 atoms, 576 k-points, bands at 138 k-points, spin-polarised): 16 s on 16 vCPUs (AMD EPYC).", "Together these used 53 vCPU-minutes."]}}